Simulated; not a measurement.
{"material": "amorphous Zn₅₇Si₃₀Ge₁₃ oxide", "nominal_atomic_percent": {"Ge": 5.35, "O": 58.85, "Si": 12.35, "Zn": 23.46}, "how_its_cells_were_made": "The learned potential PET-MAD-S 1.6 cooled 6 melts of about 99 atoms (starting temperature 3300 to 4000 K) at 73 to 87 K/ps, with its pressure corrected to DFT's, to 45% of their starting temperature, and then to 300 K in a few ps. VASP, in r²SCAN+rVV10 without spin, then relaxed each glass's atoms and volume at 0 K. Springs kept the hot anions from pairing. So fast a quench leaves more disorder than a real glass has, and the composition may really crystallise or unmix.", "cell": "Number 5 of 6. One cell's values scatter about the glass's.", "atoms_in_the_cell": {"Ge": 5, "O": 57, "Si": 12, "Zn": 23}, "structure": {"method": "A learned potential's quench, last relaxed in r²SCAN+rVV10 by our DFT code.", "cubic_cell_side_angstrom": 10.557, "positions_angstrom": {"Ge": [[3.37, 8.74, 9.29], [9.94, 8.12, 0.51], [4.98, 8.54, 2.84], [2.82, 6.45, 7.28], [8.54, 0.43, 4.7]], "O": [[0.16, 4.25, 1.47], [5.83, 9.88, 1.98], [9.51, 4.16, 3.85], [9.73, 10.16, 3.74], [5.79, 2.47, 2.17], [1.44, 6.44, 2.83], [5.42, 5.29, 6.25], [8.07, 1.93, 3.9], [4.7, 2.42, 4.41], [3.74, 7.81, 7.84], [3.45, 7.57, 2.64], [8.8, 6.38, 7.07], [3.47, 0.76, 1.23], [0.44, 3.8, 7.09], [10.38, 6.52, 4.88], [1.07, 1.38, 2.64], [3.32, 7.9, 0.21], [6.39, 1.29, 7.43], [3.88, 10.01, 3.7], [3.87, 2.99, 6.82], [1.0, 8.19, 1.11], [2.58, 6.08, 5.59], [9.58, 0.93, 6.0], [1.21, 6.65, 7.91], [4.38, 10.29, 6.31], [8.2, 3.59, 6.08], [0.98, 3.97, 9.64], [3.5, 5.03, 8.13], [8.94, 1.77, 0.77], [8.03, 7.64, 4.86], [4.56, 4.7, 2.91], [9.06, 9.55, 0.92], [6.03, 1.96, 10.0], [8.32, 2.44, 8.78], [4.62, 9.92, 9.35], [2.59, 1.57, 8.89], [1.07, 0.74, 0.27], [2.19, 0.85, 5.32], [6.03, 3.82, 8.21], [10.45, 0.83, 8.57], [9.8, 7.89, 9.35], [5.48, 8.05, 4.49], [1.8, 9.58, 8.88], [7.39, 9.71, 9.35], [7.25, 4.7, 0.97], [6.67, 8.41, 6.94], [2.34, 5.7, 0.67], [2.07, 8.97, 5.45], [9.97, 8.69, 6.39], [2.42, 3.06, 1.06], [6.04, 7.48, 1.81], [7.04, 10.14, 4.97], [1.78, 3.9, 4.22], [6.83, 4.17, 3.93], [9.13, 6.64, 1.22], [7.21, 6.93, 9.95], [9.04, 4.97, 9.64]], "Si": [[6.71, 2.37, 8.59], [1.34, 0.6, 9.22], [2.05, 1.48, 1.35], [5.46, 3.44, 3.4], [8.19, 3.46, 4.48], [4.74, 4.3, 7.29], [9.31, 7.33, 5.81], [2.33, 7.2, 1.42], [6.74, 8.55, 5.34], [1.52, 4.32, 0.57], [8.1, 5.81, 0.11], [3.23, 10.11, 5.2]], "Zn": [[10.13, 5.77, 2.74], [4.29, 1.15, 10.05], [5.94, 9.94, 7.91], [0.46, 8.47, 7.97], [5.83, 5.68, 1.85], [2.1, 3.3, 8.1], [0.5, 10.3, 5.35], [1.59, 7.51, 4.43], [9.57, 2.4, 7.22], [0.62, 4.83, 5.5], [5.11, 1.48, 6.07], [2.99, 5.39, 3.7], [2.8, 2.62, 5.12], [9.88, 0.44, 1.97], [9.67, 3.23, 10.3], [10.36, 5.37, 8.31], [0.41, 3.1, 3.09], [4.85, 0.82, 2.62], [7.93, 7.97, 8.47], [6.78, 8.9, 0.52], [7.21, 2.61, 0.96], [8.78, 0.42, 9.73], [7.27, 5.23, 6.66]]}}, "density": {"method": "The volume that VASP's r²SCAN+rVV10 gave after the learned potential's quench.", "known_error": "It was 4% from the measured density (root mean square) in 45 oxide glasses and dense films.", "g_per_cm3": 4.4}, "thermal_conductivity": {"method": "Calculated by the harmonic theory of Allen and Feldman, in r²SCAN+rVV10 without spin, by our plane-wave PAW DFT code. That relaxed the cell's atoms again at its volume, to 0.003 eV/Å, and found its force constants by perturbation theory, at 500 eV and Γ. They were interpolated to 4×4×4 wavevectors, with the long-ranged forces of the Born charges. A mode's diffusivity sums its couplings to the others by the heat flux, and we gave that sum's delta function a Gaussian's standard deviation of 1.2 meV, which is four spacings of the lower half of the modes. The modes have Bose–Einstein statistics, and the structure is frozen at every temperature. Anharmonicity, the long free paths of sound waves, any electrons' heat and a film's interfaces are left out.", "known_error": "It usually reads low, and it failed its check on films. For about 55 bulk oxide glasses at room temperature, it gave a median 0.8 of the measured value, and 0.65 to 1.1 for eight in ten. About a quarter of those were measured as diffusivities, which we multiplied by our own heat capacities. For 19 oxide and nitride films the median was 0.8 too, but that range was 0.5 to 1.6, and it predicted the changes between one laboratory's films no better than assuming none. In–Zn and In–Ga–Zn oxides read 0.45 to 0.75, and no oxide of Hf or Zr could be checked. Other temperatures are nearly unchecked, and the cold values can be much lower still, as Si₃N₄'s was at 100 K.", "at_300_k_w_per_m_k": 0.674, "along_x_y_and_z_at_300_k_w_per_m_k": [0.69, 0.72, 0.612], "by_temperature_w_per_m_k": {"100 K": 0.403, "150 K": 0.516, "200 K": 0.588, "250 K": 0.638, "300 K": 0.674, "400 K": 0.722, "500 K": 0.75, "600 K": 0.768}}, "dielectric_response": {"method": "Perturbation theory in r²SCAN+rVV10 by our DFT code, on a shifted 2×2×2 mesh, with the ions' part from the harmonic modes at Γ. One soft mode can dominate that part in a cell.", "known_error": "These weren't themselves checked against measurements. In 356 oxide cells both constants were a median 2% above those of a method in VASP, whose static constant erred by about 25% against measured oxides. That one was 1.6 to 1.8 times too high for five of nine films with much La or Zr, and only 0.4 to 0.6 of the four highest measured constants, those of Nb₂O₅, SrTa₂O₆, LaLuO₃ and a bismuth borate.", "electronic_dielectric_constant": 3.17, "static_dielectric_constant": 9.92, "mean_born_charges_e": {"Ge": 3.31, "O": -1.82, "Si": 3.19, "Zn": 2.13}}, "run_times": ["r²SCAN+rVV10 relaxation, perturbation theory with a field and Allen–Feldman sums in our DFT code (97 atoms): 458 s on 16 vCPUs (AMD EPYC)."]}